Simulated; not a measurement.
{"formula": "SnBi3", "space_group": "R-3m", "property": "surface energy and work function", "of": {"face": "(1 1 -2 0)", "terminations": ["2 Bi, with SnBi at 2.22 Å beneath it as cut", "SnBi, with 2 Bi at 2.22 Å beneath it as cut"]}, "method": {"name": "r²SCAN+rVV10 on a slab", "program": "dft", "known_error": "In our r²SCAN tests, work functions were 0.2 eV too low on average and up to 0.7 (37 faces of 16 crystals), and five elements' mean surface energies within 21% of measurement; compounds' are untested."}, "notes": ["The surface stress is rough: in our test on one face of a metal, it went from 0.8 to 1.9 N/m with the mesh and the thickness.", "The cut breaks 6.6 Bi–Bi (3.03 to 3.44 Å) and 6.6 Sn–Bi (3.06 to 3.41 Å) bonds per nm², for the two new faces together.", "The slab's two sides differ, so its energy and stress are their means, and any pair of numbers is in the order of the terminations.", "The slab is bare and stoichiometric. A learned potential (PET-OMat) chose its cut and starting positions, from which r²SCAN+rVV10 relaxed it, with its middle held. A reconstruction may have been missed, and no other thickness was tried.", "The values leave out spin–orbit coupling."], "structure": {"cell": {"a": 8.876, "c": 11.759}, "sites": [["Sn", "6c", 0, 0, 0.2369], ["Bi", "18h", 0.1655, 0.8345, 0.5701]], "relaxed_in": "r²SCAN+rVV10", "starting_structure": "a guess, made by putting other elements into another crystal's structure, and relaxing or resizing it with learned potentials", "slab": {"atoms": 24, "thickness_A": 13.3, "surface_cell": {"a": 6.45, "b": 9.37, "gamma": 85.8}}}, "values": {"mean_surface_energy_J_per_m2": 0.56, "work_function_eV": [4.19, 4.1], "mean_tensile_surface_stress_averaged_over_directions_N_per_m": 0.6, "outer_atoms_move_out_from_slab_middle_A": [{"Bi": {"least": -0.15, "greatest": -0.03}}, {"Sn": -0.15, "Bi": 0.07}]}, "ground_state": {"method": "r²SCAN+rVV10", "program": "dft", "energy_above_hull_meV_per_atom": 62, "magnetic_order": "none"}, "notes_on_the_results": {"notes": ["Another cut of this face gives 0.57 J/m².", "The remaining notes are on the crystal's structure and ground state.", "Spin–orbit coupling takes the ground state's density of states at the Fermi level from 0.37 to 0.47 per eV per atom."]}, "run_times": {"this_property": ["The learned potential PET-OMat, first guess at the structure, which DFT may not use (8 atoms): 7 s on 4 vCPUs (AMD EPYC).", "The learned potential PET-OMat, screening and relaxations of candidate slabs, 3 runs (at most 112 atoms): from 52 s (1 face) to 5.6 min (12 faces) on 16 vCPUs (AMD EPYC), summing to 7.8 min.", "r²SCAN+rVV10 relaxation in a fixed cell, 5 runs (24 atoms, cell with vacuum): from 42 s (24 k-points, 9 steps) to 1.7 min (36 k-points, 11 steps) on 16 vCPUs, summing to 5.7 min.", "r²SCAN+rVV10 single point, 8 runs: from 14 s (8 atoms, 882 k-points) to 2.0 min (24 atoms, 54 k-points, cell with vacuum) on 16 vCPUs, summing to 7.3 min.", "Together these used 5.6 vCPU-hours.", "These runs were for 5 cuts of its faces together."]}}